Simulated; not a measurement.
{"material": "amorphous Ge₁₈Se₈₂", "family": "infrared chalcogenide glasses", "design": {"base": "Se", "second": "Ge", "second_percent": 18, "third": null, "third_percent": 0, "fourth": null, "fourth_percent": 0}, "nominal_atomic_percent": {"Ge": 18.0, "Se": 82.0}, "method": "One cell of this glass, which learned potentials quenched from the melt and DFT then relaxed. One cell's values scatter about the glass's. The melts were cooled under a load, which was chosen to bring six trial glasses near their measured densities. So fast a quench leaves more disorder than a real glass has, and the composition may really crystallise or unmix. VASP then calculated the cells in r²SCAN+rVV10 at one k-point, without spin. A cell counts as relaxed if no force is over 0.15 eV/Å. A learned potential proposes how the ions follow a strain or a field, and directions in which it slides are pinned. That can leave one cell's modulus a fifth too high. The moduli are Voigt's averages, an upper bound. Neighbours are counted within 0.4 Å of the sum of their covalent radii but not across four-membered rings, and their means are over the atoms. The mean bond length averages each kind of bond's median. The formation energy is from the elements' crystals and molecules, whose runs had their own cutoff and k-meshes, with no correction. The electrons' responses are plain r²SCAN's. The spectrum is of independent electrons on a finer mesh, with the empty bands raised by HSE06's shift. Tauc's line is fitted where α is 100,000 to 400,000 per cm. The index is at 1550 nm, from that spectrum alone. The index leaves out the defects' absorption, below the Tauc gap or under 0.25 eV in r²SCAN. A nearly gapless cell's index can be a fifth from the others'.", "check_against_measurements": {"summary": "Against measurements on chalcogenide films and glasses, this method's mean error, and its root-mean-square error in a change, were: density 3% low and 4% (32 cases, and 1 with no value); Young's modulus 14% low and 20% (32 cases); index 7% high and 11% (18 cases); dielectric constant κ 4% high and 24% (8 cases, and 2 with no value); Tauc gap 22% low and 29% (27 cases). Over amorphous materials of all sorts, they were 1% high and 2% for 50 bond lengths, and 1% high and 13% for 53 coordination numbers. Between like materials the Tauc gap did no better than predicting no change. There were too few cases to judge dielectric constant κ. No formation energy or thermal conductivity was compared.", "properties": {"density": {"bar": "met", "least_change_taken_as_resolved": "10%"}, "Young's modulus": {"bar": "missed, with an error in a change of 20%, against a bar of 13% and 44% for predicting no change", "least_change_taken_as_resolved": "22%"}, "refractive index": {"bar": "missed, with an error in a change of 11%, against a bar of 3.5% and 22% for predicting no change", "least_change_taken_as_resolved": "13%"}, "mean bond length": {"bar": "missed, with an error in a change of 2.7% among films, against a bar of 2% and 22% for predicting no change", "least_change_taken_as_resolved": "4%"}, "mean coordination number": {"bar": "missed, with an error in a change of 13% (15% among films), against a bar of 10% and 69% for predicting no change", "least_change_taken_as_resolved": "17%"}}, "failed": {"Tauc gap, between like materials": "an error in a change of 29%, against a bar of 9% and 24% for predicting no change"}}, "atoms_in_the_cell": {"Ge": 18, "Se": 82}, "density_g_per_cm3": 4.211, "youngs_modulus_gpa": 13.258, "mean_coordination": 2.36, "mean_bond_length_angstrom": 2.373, "formation_energy_ev_per_atom": -0.085, "static_dielectric_constant": 7.784, "refractive_index": 2.517, "tauc_gap_ev": 1.755, "bulk_modulus_gpa": 10.865, "shear_modulus_gpa": 5.112, "electronic_dielectric_constant": 6.365, "hse06_gap_between_levels_at_gamma_ev": 2.04, "failures": [], "structure_from_the_learned_potential": {"cubic_cell_side_angstrom": 14.601, "positions_angstrom": {"Ge": [[9.563, 6.954, 5.197], [3.781, 9.105, 6.948], [0.119, 6.516, 10.099], [3.669, 13.232, 9.927], [11.995, 6.658, 7.926], [6.992, 13.395, 11.302], [6.649, 6.653, 11.871], [11.568, 11.155, 10.87], [2.095, 7.31, 4.322], [13.089, 1.119, 13.298], [12.332, 2.734, 1.218], [11.583, 12.957, 7.688], [11.898, 12.496, 4.668], [7.84, 4.429, 9.43], [7.645, 3.971, 5.954], [8.158, 9.95, 11.728], [10.5, 14.539, 11.058], [13.07, 7.689, 4.771]], "Se": [[2.434, 0.198, 6.472], [11.827, 4.888, 9.554], [2.486, 2.547, 6.267], [3.202, 10.89, 10.198], [0.078, 13.908, 13.42], [11.012, 8.003, 3.635], [11.145, 1.011, 0.087], [13.0, 5.668, 6.02], [6.638, 4.58, 2.456], [7.653, 13.291, 2.771], [3.326, 7.382, 1.011], [9.575, 10.294, 9.827], [8.029, 2.885, 1.379], [13.067, 11.94, 9.193], [5.977, 3.373, 4.313], [12.689, 7.68, 0.04], [10.326, 11.604, 6.194], [9.377, 0.096, 3.676], [1.743, 0.002, 10.059], [10.103, 10.866, 1.263], [3.537, 6.012, 2.927], [0.78, 3.416, 11.236], [9.69, 4.601, 4.94], [2.209, 10.5, 8.11], [8.773, 5.943, 11.016], [12.952, 2.165, 3.444], [8.082, 1.938, 7.09], [1.655, 6.281, 6.432], [6.859, 12.36, 9.143], [1.032, 4.535, 9.134], [9.684, 8.66, 12.998], [9.97, 7.759, 7.417], [8.338, 0.746, 11.718], [4.882, 11.777, 2.071], [8.236, 3.639, 13.865], [12.324, 1.479, 11.065], [13.446, 10.85, 3.915], [12.846, 14.17, 6.083], [4.944, 5.289, 10.867], [11.263, 13.707, 2.707], [5.276, 0.546, 0.689], [0.499, 14.028, 2.728], [14.09, 12.967, 0.858], [3.742, 3.498, 13.636], [2.821, 2.396, 11.738], [12.882, 5.809, 11.459], [8.69, 11.222, 3.085], [11.051, 4.743, 1.457], [13.045, 9.894, 14.104], [13.726, 9.661, 5.955], [3.754, 6.761, 7.353], [9.922, 14.158, 8.807], [10.35, 5.005, 13.9], [9.548, 3.024, 8.594], [0.058, 3.809, 3.596], [7.01, 9.668, 5.303], [0.736, 14.208, 7.952], [5.401, 8.34, 0.561], [0.084, 7.423, 3.051], [2.094, 2.746, 3.952], [5.148, 13.607, 8.108], [2.085, 7.404, 11.085], [3.914, 12.974, 3.821], [6.665, 6.54, 14.301], [8.879, 8.9, 0.549], [13.637, 8.18, 8.74], [1.681, 12.257, 3.741], [6.158, 3.282, 10.652], [13.276, 9.757, 11.762], [7.358, 7.508, 4.449], [6.174, 8.819, 11.043], [4.801, 14.207, 11.774], [0.328, 6.739, 14.245], [11.001, 12.739, 12.516], [6.874, 5.536, 7.565], [3.118, 9.436, 4.695], [4.39, 13.053, 0.143], [3.37, 1.963, 0.765], [7.408, 11.788, 12.997], [1.399, 8.443, 13.082], [14.124, 3.021, 14.303], [6.089, 9.52, 7.445]]}}, "structure_relaxed_by_dft": {"cubic_cell_side_angstrom": 14.532, "positions_angstrom": {"Ge": [[9.438, 6.887, 5.107], [3.676, 9.125, 6.914], [0.097, 6.533, 9.957], [3.611, 13.275, 9.958], [11.853, 6.584, 7.825], [6.952, 13.39, 11.256], [6.639, 6.614, 11.834], [11.519, 11.069, 10.862], [2.025, 7.271, 4.31], [13.129, 1.012, 13.194], [12.306, 2.631, 1.202], [11.564, 12.851, 7.669], [11.843, 12.422, 4.616], [7.75, 4.399, 9.335], [7.565, 3.875, 5.861], [8.123, 9.924, 11.658], [10.482, 14.483, 11.014], [12.939, 7.618, 4.706]], "Se": [[2.419, 0.236, 6.584], [11.781, 4.823, 9.473], [2.465, 2.557, 6.199], [3.094, 10.937, 10.162], [0.137, 13.692, 13.234], [10.889, 7.956, 3.555], [11.15, 0.931, 14.531], [12.847, 5.571, 5.918], [6.473, 4.594, 2.422], [7.575, 13.215, 2.864], [3.406, 7.346, 1.051], [9.556, 10.212, 9.749], [7.935, 2.958, 1.307], [13.04, 11.844, 9.199], [5.925, 3.231, 4.211], [12.744, 7.423, 14.442], [10.258, 11.562, 6.156], [9.363, 0.172, 3.627], [1.69, 0.133, 10.15], [10.041, 10.916, 1.239], [3.482, 5.939, 2.958], [0.755, 3.601, 11.39], [9.585, 4.538, 4.829], [2.152, 10.602, 8.035], [8.731, 5.943, 10.881], [12.857, 2.202, 3.491], [8.09, 1.865, 7.01], [1.552, 6.238, 6.411], [6.748, 12.363, 9.106], [0.974, 4.448, 9.164], [9.658, 8.655, 12.936], [9.8, 7.665, 7.337], [8.33, 0.785, 11.696], [4.887, 11.754, 2.193], [8.234, 3.677, 13.716], [12.339, 1.462, 10.975], [13.336, 10.746, 3.818], [12.88, 14.018, 6.07], [4.911, 5.281, 10.824], [11.221, 13.684, 2.681], [5.52, 0.523, 0.662], [0.445, 14.002, 2.614], [14.029, 12.84, 0.782], [3.934, 3.55, 13.685], [2.779, 2.491, 11.862], [12.737, 5.936, 11.324], [8.721, 11.198, 3.145], [11.058, 4.654, 1.405], [13.027, 9.687, 14.108], [13.616, 9.585, 5.889], [3.624, 6.798, 7.381], [9.896, 14.065, 8.774], [10.38, 4.98, 13.771], [9.491, 3.002, 8.534], [0.099, 3.772, 3.486], [6.875, 9.628, 5.213], [0.69, 14.204, 8.055], [5.539, 8.252, 0.694], [0.028, 7.362, 2.985], [2.074, 2.586, 3.886], [5.052, 13.679, 8.111], [2.078, 7.463, 10.88], [3.854, 12.976, 3.901], [6.724, 6.426, 14.266], [8.841, 8.921, 0.56], [13.488, 8.143, 8.572], [1.606, 12.293, 3.74], [6.104, 3.259, 10.621], [13.301, 9.764, 11.772], [7.234, 7.459, 4.367], [6.09, 8.787, 11.084], [4.78, 14.226, 11.801], [0.541, 6.638, 14.221], [10.916, 12.666, 12.489], [6.684, 5.406, 7.455], [3.007, 9.425, 4.654], [4.454, 12.989, 0.237], [3.698, 2.028, 0.9], [7.341, 11.75, 12.929], [1.485, 8.341, 12.997], [14.251, 2.769, 14.387], [6.009, 9.487, 7.378]]}}, "run_times": ["melt and quench on a learned NEP in LAMMPS, and an anneal on PET-MAD-S 1.6, 6 runs (100 atoms): 1,032 to 1,072 s each on 4 vCPUs (AMD EPYC).", "r²SCAN+rVV10 relaxation in VASP, 6 runs (100 atoms): 408 to 2,703 s each on 16 vCPUs (AMD EPYC).", "r²SCAN response to a field in VASP, 3 runs (100 atoms): 1,478 to 2,000 s each on 16 vCPUs (AMD EPYC).", "r²SCAN+rVV10 force constants in VASP, 3 runs (100 atoms): 416 to 519 s each on 16 vCPUs (AMD EPYC, Intel Xeon).", "r²SCAN+rVV10 elastic constants in VASP, 5 runs (100 atoms): 736 to 1,373 s each on 16 vCPUs (AMD EPYC, Intel Xeon).", "HSE06 levels in VASP, 4 runs (100 atoms): 178 to 363 s each on 16 vCPUs (AMD EPYC, Intel Xeon).", "r²SCAN optical spectrum in VASP, 4 runs (100 atoms): 428 to 745 s each on 16 vCPUs (AMD EPYC).", "r²SCAN response to a field in VASP, with no result: 55 s on 16 vCPUs (Intel Xeon).", "r²SCAN+rVV10 elastic constants in VASP, with no result: 737 s on 16 vCPUs (Intel Xeon)."]}